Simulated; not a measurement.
{"formula": "BaCaIr2Si2", "space_group": "P4mm", "property": "magnetic ground state among collinear orders", "method": {"name": "r²SCAN+rVV10", "program": "dft", "known_error": "On metals with no moment on V to Ni or in an f shell in our tests, it told rightly whether a magnet has a net moment or is an antiferromagnet in 4 of 7, gave moments to 7 of 18 that have no magnetic order, and made weak magnets' moments several times too large. Its competing phases and elements may have used any of our builds. Put on one zero, their energies agreed within 0.13 meV per atom in nine of ten, but about one magnetic run in fifty ended in another state."}, "notes": ["The moments are spins alone, and a site's is that within a sphere whose radius is about 0.4 of its atom's shortest bond.", "The values with spin–orbit coupling rest on a further run, with no atom moved and the spins started along c. All the others leave it out.", "This is the lowest state found from two collinear starts."], "caution": "Some of these results are doubtful; see the notes after them.", "values": {"magnetic_order": "ferromagnetic", "kind_of_order_is_decided_in_this_method": false, "net_moment_μB_per_formula_unit": 0.29, "magnetisation_T": 0.024, "site_moments_μB": {"Ba": 0.03}, "spin_polarisation_at_fermi_level_percent": -30, "with_spin_orbit": {"net_spin_moment_μB_per_formula_unit": 0.24}, "without_it_on_the_same_k_points": {"net_spin_moment_μB_per_formula_unit": 0.24}}, "structure": {"cell": {"a": 4.091, "c": 8.419}, "sites": [["Ba", "1a", 0, 0, 0], ["Ca", "1b", 0.5, 0.5, 0.3781], ["Ir", "2c", 0.5, 0, 0.6549], ["Si", "1a", 0, 0, 0.5048], ["Si", "1b", 0.5, 0.5, 0.8011]], "relaxed_in": "r²SCAN+rVV10", "starting_structure": "a calculated one from the Open Quantum Materials Database"}, "ground_state": {"method": "r²SCAN+rVV10", "program": "dft", "energy_above_hull_meV_per_atom": 30}, "notes_on_the_results": {"notes": ["The polarisation is averaged over about 0.1 eV, and is negative since it favours the minority spin.", "The magnetic order is undecided, since no order with opposed spins was tried. The values are for parallel spins. DFT often gives a metal weak moments that the real one lacks, so this one's may not be real."]}}